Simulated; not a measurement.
{"formula": "CuGaOS", "space_group": "P2_1/c", "property": "point defect", "of": {"defect": "Si on Ga's site"}, "method": {"name": "r²SCAN supercell at one k-point, searched from several starting structures in PBEsol, corrected for its size, and set against HSE06's band edges", "program": "VASP 6.6.1, with our DFT code for the band edges and the permittivity, and pydefect 0.10.1 for the correction"}, "notes": ["Only the nearest neighbours are listed, so longer bonds may be left out.", "The remaining notes are on the crystal's structure and ground state.", "r²SCAN puts Cu's and Ag's filled d levels too high, so such a compound's gap is typically 0.6 to 1.1 eV too narrow, and can close."], "caution": "Some of these results are doubtful; see the notes after them.", "values": {"host_band_gap_eV": 1.34, "stable_charges": [1, 0], "transition_levels": [{"charges": "+1/0", "above_valence_band_eV": 1.31, "below_conduction_band_eV": 0.03, "kind": "shallow donor"}], "formation_energy_with_fermi_level_at_valence_band_top_eV": {"+1": 1.33, "0": 2.64}, "formation_energy_with_fermi_level_in_mid_gap_eV": 2.0, "growth_for_these_energies": {"favours_the_defect": "most", "chemical_potentials_from_elements_at_0_K_eV": {"Si": -4.12, "Ga": -1.51}, "in_equilibrium_with": ["the phases into which the crystal would decompose, in its place", "elemental Cu", "solid Cu₃S₂ (structure by analogy)", "solid Ga₂O₃ from the Materials Project", "solid CuGaS₂ from the Materials Project", "solid SiO₂ from the Materials Project"]}}, "structure": {"cell": {"a": 8.685, "b": 5.255, "c": 5.884, "beta": 86.36}, "sites": [["Cu", "4e", 0.0231, 0.2452, 0.4938], ["Ga", "4e", 0.3911, 0.0846, 0.6725], ["O", "4e", 0.468, 0.1907, 0.3785], ["S", "4e", 0.1461, 0.5139, 0.2384]], "relaxed_in": "r²SCAN", "starting_structure": "a calculated one from the Open Quantum Materials Database"}, "ground_state": {"method": "r²SCAN", "program": "our DFT code", "energy_above_hull_meV_per_atom": 90, "magnetic_order": "none"}, "notes_on_the_results": {"notes": ["Charges from +1 to −1 were calculated, in a supercell of 64 atoms whose images lie 10.5 Å apart. There, at one mean-value k-point, away from Γ, VASP relaxed twelve defect structures with PBEsol, and then, with r²SCAN, the best at each charge that the defect held. A relaxation stops, often at its first step in the second functional, once it is predicted to gain under 4 meV more in the first or 8 meV in the second, and that gain is counted. One that runs out of steps may have up to 50 meV left. The size correction (after Kumagai and Oba) uses a static permittivity of 8.4 to 11.0 by axis, from our DFT code's perturbation theory with r²SCAN. That functional gives this crystal a direct gap of only 0.44 eV, so the permittivity is a rough one, from a coarse k-mesh that avoids the points of high symmetry.", "Aligned by the mean electrostatic potential, HSE06's valence-band top lies 0.66 eV below r²SCAN's, and its conduction-band bottom 0.23 eV above r²SCAN's, whose gap is 0.45 eV with the supercell's settings. Unless it is said below, a deep level stays put while those edges move, so its depth changes by that edge's shift.", "The level (+1/0) is shallow: no deeper state of its electron was found by a search that began in PBEsol, and a hydrogen-like model with a calculated band mass of 0.19 free-electron masses binds it by roughly 0.03 eV.", "At a charge of +1, it has 3 O at 1.65 to 1.69 Å and 1 S at 2.11 Å, where Ga had 3 O at 1.85 to 1.91 Å and 1 S at 2.20 Å.", "These energies put the crystal 90 meV per atom above its competing phases of other formulas, so it is taken as level with them, which narrows the chemical potentials' range or fixes them.", "With the Fermi level at the valence-band top, the formation energy is 5.48 eV at a charge of −1. By these runs that charge is never stable, and in a larger cell the defect may not keep it.", "O₂ is taken as no richer than at 1000 K and 1 bar, and all else is at 0 K. No growth is in equilibrium with so unstable a crystal. Its own atoms' chemical potentials are on average 0.09 eV higher than those that are used, and one element's may be many times that, which would shift the formation energies, but not the levels."], "on_the_method": {"known_error": "Twenty donors' levels were 0.15 eV from measured ones on average, but the seven deeper than 0.1 eV were 0.4 off and the worst 1.4; formation energies were 0.5 eV off for Schottky and Frenkel pairs, nearly all in halides, and a like calculation of neutral oxygen vacancies was 0.8 eV off."}}, "run_times": {"this_property": ["Our DFT code, r²SCAN single point (16 atoms, 36 k-points): 6 s on 4 vCPUs (AMD EPYC 9R45).", "Our DFT code, HSE06 single point (16 atoms, 75 k-points): 1.7 min on 16 vCPUs (Intel Xeon).", "Our DFT code, r²SCAN single point with band energies (16 atoms, 80 k-points, bands at 4 k-points): 20 s on 4 vCPUs (Intel Xeon).", "Our DFT code, r²SCAN DFPT permittivity and Born charges with their ground state (16 atoms, 32 k-points): 90 s on 16 vCPUs (AMD EPYC).", "Our DFT code, r²SCAN DFPT Γ-point phonons with their ground state (16 atoms, 32 k-points): 19 min on 16 vCPUs (Intel Xeon).", "pydefect, finite-size charge corrections, 11 runs: 2 to 4 s each on 4 vCPUs (AMD EPYC), summing to 32 s.", "Its runs, timed or not, include those on the perfect crystal, and any on an element, but not those behind its hull of competing phases."]}}